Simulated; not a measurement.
{"formula": "BN", "space_group": "F-43m", "property": "the electronic permittivity and Born charges in a chosen functional, on the same structure", "method": {"name": "the electrons' response, starting from the crystal as relaxed in r²SCAN", "program": "our DFT code", "settings": {"functional": "r2scan"}, "run_in": "r²SCAN", "as_run": ["Our DFT code calculated the response to a field by perturbation theory in r²SCAN, on the structure from r²SCAN."], "by_quantity": ["birefringence: r²SCAN, on the structure from r²SCAN, of the electrons alone, at long wavelengths; in size", "electronic permittivity: r²SCAN, on the structure from r²SCAN", "refractive index: r²SCAN, on the structure from r²SCAN, of the electrons alone, at long wavelengths"], "in_general": "Perturbation theory in the chosen functional, with no U, gives the electrons' response to a uniform field, with local fields and exchange and correlation. The structure and magnetic order stay the ground state's, so a difference between functionals is the electrons' alone. Against about 20 crystals' measurements, the mean permittivity in PBEsol was typically 10% high, in r²SCAN 4% high and in HSE06 2% off, more at narrow gaps. Our DFT code, or in a repeat VASP, gives the permittivity and the Born charges, and our own scripts impose the crystal's symmetry and the charges' sum rule, and take square roots for the indices."}, "notes": ["Our DFT code calculated the response to a field by perturbation theory in r²SCAN, on the structure from r²SCAN."], "values": {"electronic_permittivity_in_r²SCAN": 4.45, "refractive_index_in_r²SCAN": 2.11, "birefringence_in_r²SCAN": 0}, "structure": {"cell": {"a": 3.61}, "sites": [["B", "4a", 0, 0, 0], ["N", "4c", 0.25, 0.25, 0.25]], "relaxed_in": "r²SCAN", "starting_structure": "a measured one from the Crystallography Open Database"}, "notes_on_the_results": {"notes": ["Electronic permittivity ε∞, with the ions held: 4.45. Well below the gap and above the vibrations, the mean gives a refractive index of 2.110.", "Born charges in e, as means over directions: B +1.98, N −1.98."]}, "run_times": {"this_calculation": ["Our DFT code, r²SCAN single point (2 atoms, 9×9×9 k-mesh): 2 s on 4 vCPUs (Intel Xeon).", "Our DFT code, r²SCAN DFPT permittivity and Born charges with their ground state (2 atoms, 9×9×9 k-mesh, 10×10×10 k-mesh for the field's response in a reduced basis): 6 s on 4 vCPUs (Intel Xeon).", "Together these used 32 vCPU-seconds."]}}